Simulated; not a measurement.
{"formula": "Cs5Hg19", "space_group": "I4/m", "property": "relaxed structure and formation energy", "method": {"name": "r²SCAN", "program": "dft", "known_error": "On alloys and other crystals with few anions or none in our tests, it missed measured formation enthalpies by 0.05 eV per atom and volumes by 1.5% on average. Its competing phases and elements may have used any of our builds. Put on one zero, their energies agreed within 0.13 meV per atom in nine of ten, but about one magnetic run in fifty ended in another state."}, "notes": ["A learned potential took the relaxation's first steps, and DFT finished it. No distortion of lower symmetry was looked for, except any that an order of spins or orbitals brings, so the crystal may be unstable against one.", "The values with spin–orbit coupling rest on a further run, with no atom moved. All the others leave it out.", "The hull is built from a list of measured and predicted phases of these elements, in the same method. Most of those were relaxed by a learned potential and then loosely by DFT, which in a few left the potential's cell as it was.", "The states at the Fermi level are averaged over about 0.1 eV.", "A label such as Cs1 counts that element's sites, in the structure's order.", "The formation energy is relative to bcc Cs and solid Hg.", "Our list of phases has no other structure of this formula, so none was compared."], "caution": "Some of these results are doubtful; see the notes after them.", "structure": {"cell": {"a": 12.091, "c": 10.982}, "sites": [["Cs", "2a", 0, 0, 0], ["Cs", "8h", 0.1759, 0.381, 0], ["Hg", "2b", 0, 0, 0.5], ["Hg", "4d", 0, 0.5, 0.25], ["Hg", "16i", 0.0811, 0.1723, 0.2812], ["Hg", "16i", 0.1134, 0.7025, 0.1403]], "relaxed_in": "r²SCAN", "before_relaxation": {"source": "a measured one from the Crystallography Open Database", "space_group": "I4/m", "cell": {"a": 11.803, "c": 10.814}, "sites": [["Cs", "2a", 0, 0, 0], ["Cs", "8h", 0.1746, 0.3809, 0], ["Hg", "2b", 0, 0, 0.5], ["Hg", "4d", 0, 0.5, 0.25], ["Hg", "16i", 0.0795, 0.1726, 0.282], ["Hg", "16i", 0.1148, 0.7027, 0.1394]]}}, "values": {"formation_energy_eV_per_atom": -0.252, "energy_above_hull_meV_per_atom": 0, "cohesive_energy_eV_per_atom": 0.76, "band_gap_eV": 0.0, "states_at_fermi_level_per_eV_per_atom": 0.36, "unenhanced_sommerfeld_coefficient_mJ_per_K2_per_mol_of_atoms": 0.84, "density_g_per_cm3": 9.26, "volume_Å3_per_atom": 33.45, "magnetic_order": "none", "formation_energy_with_spin_orbit_eV_per_atom": -0.251, "band_gap_with_spin_orbit_eV": 0.0, "states_at_fermi_level_with_spin_orbit_per_eV_per_atom": 0.38, "dimensions_of_bonding": 3, "is_polar": false, "nearest_neighbours_Å": {"Hg–Hg": 3.05, "Cs–Hg": 3.76}, "neighbours": {"Cs1": "16 Hg (8 at 3.85 and 8 at 4.15 Å)", "Cs2": "17 Hg at 3.76 to 4.25 Å", "Hg1": "8 Hg at 3.33 Å and 4 Cs at 4.17 Å [cuboctahedron]", "Hg2": "4 Hg at 3.05 Å and 4 Cs at 3.76 Å", "Hg3": "6 Hg at 3.10 to 3.33 Å and 4 Cs (2 at 3.85, 1 at 3.87 and 1 at 4.15 Å) [1 more Hg at 4.10 Å]", "Hg4": "5 Hg at 3.05 to 3.20 Å and 5 Cs at 3.87 to 4.25 Å"}, "lowest_mixture_of_other_formulas": [{"formula": "Cs2Hg7", "space_group": "P-3m1", "share_of_atoms": 0.825, "formation_energy_eV_per_atom": -0.256, "structure_is_by_analogy": true}, {"formula": "CsHg6", "space_group": "Pnma", "share_of_atoms": 0.175, "formation_energy_eV_per_atom": -0.195, "structure_is_by_analogy": true}], "energy_above_that_mixture_meV_per_atom": -7}, "measured": ["Measured at an unlisted temperature: a = 11.803 Å and c = 10.814 Å (Todorov and Sevov, Journal of Solid State Chemistry, 2000; COD 6000174). The relaxed volume is 6.6% larger. In the measured cell, the relaxed fractional coordinates put every atom within 0.03 Å of its measured place.", "Measured: volume 31.39 Å³/atom (diffraction)."], "notes_on_the_results": {"notes": ["Its volume ends 7% larger than in the measured structure from which it began, which is beyond the usual error.", "The relaxed crystal is itself among the listed phases, one from the Materials Project, and the Materials Project or the COD lists a sample in its space group.", "No lower state came from starting with parallel spins."]}, "run_times": {"relaxation_and_ground_state": ["r²SCAN single point (24 atoms, 16 k-points, spin-polarised): 28 s on 4 vCPUs (AMD EPYC).", "r²SCAN single point, 4 runs (24 atoms): from 8 s (45 k-points, light settings) to 15 s (108 k-points) on 16 vCPUs (AMD EPYC), summing to 50 s.", "r²SCAN relaxation (24 atoms, 45 k-points, 4 steps): 15 s on 16 vCPUs (AMD EPYC).", "r²SCAN single point with band energies (24 atoms, 4×4×4 k-mesh, bands at 42 k-points): 37 s on 16 vCPUs (AMD EPYC).", "r²SCAN single point with density of states (24 atoms, 3×3×3 k-mesh, 6×6×6 k-mesh for the density of states): 18 s on 16 vCPUs (AMD EPYC).", "r²SCAN+SOC single point with density of states (24 atoms, 3×3×3 k-mesh, 6×6×6 k-mesh for the density of states): 2.5 min on 16 vCPUs (Intel Xeon).", "Together these used 74 vCPU-minutes."]}}